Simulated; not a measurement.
{"formula": "LiGdTe2", "space_group": "R-3m", "property": "refractive index and optical absorption", "method": {"name": "r²SCAN+rVV10 by independent particles, moved to HSE06's gap, without excitons, local fields, phonons or spin–orbit coupling", "program": "dft", "known_error": "We have no test on magnets, and in our tests on 54 other crystals with direct gaps over 1.2 eV, it missed the refractive index measured below the gap by 3% on average."}, "notes": ["In a magnet one shift for all transitions is crude, and those within an ion's own shell, which colour many such crystals, are missing. If p, d or f levels of Te form a band edge, spin–orbit coupling mixes them, which can brighten a weak or forbidden transition, though not one that parity forbids, and can shrink the spread between polarisations. r²SCAN+rVV10 misplaces the f levels of Gd, so the transitions from or to them are unreliable.", "The onsets share the error of HSE06's gap. In our tests on 150 semiconductors to which it gave 1 to 4 eV, HSE06 missed the measured gap by 0.3 eV on average, and was up to about 1 eV too narrow in ionic ones.", "The remaining notes are on the crystal's structure and ground state.", "The gap in r²SCAN+rVV10 is typically 20 to 30% too narrow, by our tests.", "With spin–orbit coupling a gap in r²SCAN+rVV10 is usually too narrow, so it needn't be nearer the real one than the gap without.", "r²SCAN+rVV10 can choose the wrong magnetic order, or give one to a crystal that really has none."], "caution": "Some of these results are doubtful; see the notes after them.", "values": {"refractive_index_at_long_wavelengths": 2.8, "electronic_permittivity": 7.86, "refractive_index_at_589_nm": 3.3, "refractive_index_at_589_nm_by_polarisation": {"across c": 3.39, "along c": 3.11}, "birefringence_at_long_wavelengths": 0.133, "birefringence_at_589_nm": 0.31, "abbe_number": null, "onset_of_direct_absorption_at_1_per_μm_eV": 2.11, "onset_above_band_gap_eV": 0.61, "onset_of_direct_absorption_at_10_per_μm_eV": 2.67, "direct_absorption_at_589_nm_per_μm": 0.95, "efficiency_of_an_ideal_solar_cell_0.5_μm_thick_by_direct_absorption_percent": 15.3}, "structure": {"cell": {"a": 4.359, "c": 21.055}, "sites": [["Li", "3a", 0, 0, 0], ["Gd", "3b", 0, 0, 0.5], ["Te", "6c", 0, 0, 0.2524]], "relaxed_in": "r²SCAN+rVV10", "starting_structure": "a calculated one, made by putting other elements into a structure from the Materials Project or the Crystallography Open Database and relaxing it with the learned potential PET-OMat"}, "ground_state": {"method": "r²SCAN+rVV10", "program": "dft", "energy_above_hull_meV_per_atom": 0, "magnetic_order": "antiferromagnetic"}, "notes_on_the_results": {"notes": ["Every transition is moved up by 0.28 eV, which makes the least direct gap 1.79 eV, as in HSE06. The band gap in HSE06 is 1.50 eV, and without phonons nothing is absorbed between the two.", "The transition across r²SCAN+rVV10's least direct gap is weak: its Kane energy 2|p|²/m is 0.24 eV, as a mean over polarisations (0.35 across c and 0.01 along c). That is summed over the 2 transitions within about 0.03 eV of the lowest. The first transition at that point whose mean Kane energy is 1 eV or more lies 0.97 eV higher.", "Direct absorption that is under 1 per μm, but can still matter in a thick piece, begins at the least direct gap of 1.79 eV.", "Some polarisation reaches 1 per μm at 1.89 eV, and at 2.32 eV all of them do, a spread of 0.43 eV. By axis, it is first reached at 2.05 eV across c and 2.32 eV along c.", "Up to 9 eV, the mean ε₂, smoothed by 0.1 eV, has peaks of 12 at 3.1 eV and 11 at 5.6 eV.", "Light of 589 nm lies above the direct gap, so the index there is the real part of a complex one, which we haven't tested and which can change fast with the wavelength. The mean index rises by 0.6302 from 656 to 486 nm, for an Abbe number of 3.7, which doesn't count, since the crystal absorbs at or near those wavelengths.", "Sunlight (AM1.5G) offers 29.0 mA/cm² above the band gap of 1.50 eV, of which a film 500 nm thick on a mirror, with no reflection at its front, absorbs 14.0 by direct transitions. With only the radiative loss of a perfect absorber with that gap, a film's efficiency would be 15.3%.", "The order of its spins splits polarisations that the given structure makes alike, so the spread of the onsets is unsure, and the birefringence may owe something to that order.", "Spin–orbit coupling, which is left out, narrows the band gap by an estimated 0.26 eV, and may move the onsets by as much. The absorption at 589 nm could then be much stronger."]}, "run_times": {"this_property": ["HSE06 single point with band energies (8 atoms, 36 k-points, bands at 5 k-points, spin-polarised): 23 s on 16 vCPUs (AMD EPYC).", "PBEsol+U single point (8 atoms, 12 k-points, spin-polarised): 3 s on 4 vCPUs (Intel Xeon 6975P-C).", "HSE06 single point (8 atoms, 36 k-points, spin-polarised): 15 s on 16 vCPUs (Intel Xeon 6975P-C).", "r²SCAN+rVV10 single point with independent-particle optics (8 atoms, 196 k-points, 119 bands, k·p interpolation between the k-points, spin-polarised): 49 s on 16 vCPUs (AMD EPYC).", "r²SCAN+rVV10 single point with independent-particle optics (8 atoms, 196 k-points, 1 k-point for the optics, 40 empty bands, spin-polarised): 30 s on 16 vCPUs (AMD EPYC).", "Together these used 31 vCPU-minutes."]}}